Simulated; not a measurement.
{"formula": "ReH2Br6", "space_group": "P2_1/c", "property": "magnetic ground state among collinear orders", "method": {"name": "r²SCAN+rVV10", "program": "dft", "known_error": "On insulators without a U in our tests, it told rightly whether a magnet has a net moment or is an antiferromagnet in 124 of 135, missed measured ordered moments by 0.4 μB on average, and gave an order to 9 of 22 that really have none. Its competing phases and elements may have used any of our builds. Put on one zero, their energies agreed within 0.13 meV per atom in nine of ten, but about one magnetic run in fifty ended in another state."}, "notes": ["The moments are spins alone, and a site's is that within a sphere whose radius is about 0.4 of its atom's shortest bond. That holds only a third to three quarters of a 4d or 5d ion's spin.", "A label such as Br1 counts that element's sites, in the structure's order.", "The values with spin–orbit coupling rest on a further run, with no atom moved and the spins started along c. All the others leave it out.", "Without a U, the gap in r²SCAN+rVV10 of a compound with moments on an open d shell can be several times too narrow.", "With spin–orbit coupling a gap in r²SCAN+rVV10 is usually too narrow, so it needn't be nearer the real one than the gap without.", "The magnetic orders were compared without spin–orbit coupling, which is strong on Re, and can change which is lowest."], "caution": "Some of these results are doubtful; see the notes after them.", "values": {"magnetic_order": "antiferromagnetic", "kind_of_order_is_decided_in_this_method": true, "net_moment_μB_per_formula_unit": 0.0, "site_moments_μB": {"Re": [1.81, -1.81], "Br1": [0.11, -0.11]}, "with_spin_orbit": {"sizes_of_spin_moments_μB": {"Re": 1.76}}, "without_it_on_the_same_k_points": {"sizes_of_spin_moments_μB": {"Re": 1.81}}, "list_of_orders": [{"order": "the ground state's order (spins opposed in all of the Re–Re pairs at 5.83 Å, none at 6.60 Å and all at 7.15 Å)", "energy_meV_per_magnetic_atom": -26}, {"order": "spins opposed in all of the Re–Re pairs at 5.83 Å, all at 6.60 Å and half at 7.15 Å", "energy_meV_per_magnetic_atom": -26}, {"order": "spins opposed in all of the Re–Re pairs at 5.83 Å, none at 6.60 Å and half at 7.15 Å", "energy_meV_per_magnetic_atom": -23}, {"order": "spins opposed in all of the Re–Re pairs at 5.83 Å, none at 6.60 Å and none at 7.15 Å", "energy_meV_per_magnetic_atom": -19.6}, {"order": "parallel spins", "energy_meV_per_magnetic_atom": 0}]}, "structure": {"cell": {"a": 5.832, "b": 6.59, "c": 12.665, "beta": 115.61}, "sites": [["Re", "2a", 0, 0, 0], ["H", "4e", 0.4311, 0.2247, 0.9218], ["Br", "4e", 0.0622, 0.6621, 0.3395], ["Br", "4e", 0.2551, 0.1918, 0.4945], ["Br", "4e", 0.4012, 0.6641, 0.6532]], "relaxed_in": "r²SCAN+rVV10", "starting_structure": "a calculated one from the Alexandria database"}, "ground_state": {"method": "r²SCAN+rVV10", "program": "dft", "energy_above_hull_meV_per_atom": 21}, "notes_on_the_results": {"notes": ["By their coarse meshes of k-points, the list's energies can be several meV off.", "Spins are opposed in all of the Re–Re pairs at 5.83 Å and in none at 6.59 Å. The spins form alternating (1 0 −2) layers, 5.1 Å apart.", "This is the lowest state found from 14 collinear starts. The list's distances and energies, per Re, are from rougher runs with fewer k-points, on the structure relaxed from parallel spins. With the two compared states relaxed and with the full k-points, this state lies 27 meV per Re below parallel spins. The list leaves out further states, from −5.3 up."]}}